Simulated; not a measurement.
{"formula": "Ba12CaAg6", "space_group": "Im-3", "property": "electric field gradients and quadrupole couplings", "method": {"name": "r²SCAN", "program": "dft", "known_error": "In our tests on 74 crystals, none a known magnet or with a U, 83 quadrupole couplings lay typically 10% from the measured ones, but small ones can be far off, and in four salts with nearly degenerate d orbitals Fe's Mössbauer splittings were mostly 1.6 to 3 times too large."}, "notes": ["The gradients are for atoms at rest. Vzz is the tensor's principal value of largest size. A coupling is the size of eQVzz/h, for the isotope's tabulated quadrupole moment Q (Stone, IAEA, INDC(NDS)-0833, 2021).", "The remaining notes are on the crystal's structure and ground state.", "r²SCAN can give a metal moments that are too large, or that the real one lacks, and can choose the wrong order."], "caution": "Some of these results are doubtful; see the notes after them.", "structure": {"cell": {"a": 12.143}, "sites": [["Ba", "24g", 0, 0.1821, 0.3119], ["Ca", "2a", 0, 0, 0], ["Ag", "12e", 0.1167, 0, 0.5]], "relaxed_in": "r²SCAN", "starting_structure": "a calculated one from the Alexandria database"}, "values": {"sites": {"Ba": {"Vzz_1e21_V_per_m2": -3.0, "asymmetry": 0.65, "Vzz_axis": "at 70° to its shortest bond (to Ag)", "isotope": "137Ba", "quadrupole_coupling_size_MHz": 17.1, "highest_NQR_line_MHz": 9.14}, "Ca": {"Vzz_1e21_V_per_m2": 0.0}, "Ag": {"Vzz_1e21_V_per_m2": 7.64, "asymmetry": 0.01}}}, "ground_state": {"method": "r²SCAN", "program": "dft", "energy_above_hull_meV_per_atom": 15, "magnetic_order": "ferromagnetic", "kind_of_order_is_decided_in_this_method": false}, "notes_on_the_results": {"notes": ["The run for the nuclei lost most of the crystal's weak moments, so its values aren't those of the magnetic state.", "At Ag, a coarser mesh of k-points may change the gradient by up to a quarter, or by 0.04 × 10²¹ V/m² where it is small.", "The remaining notes are on the crystal's structure and ground state.", "The magnetic order is undecided, since a rougher run with opposed spins, which are slight within the atomic spheres, ended near or below parallel spins and wasn't followed up."]}, "run_times": {"this_property": ["r²SCAN single point with electric field gradients, 2 runs (19 atoms, spin-polarised): 2.3 min (5×5×5 k-mesh) and 5.3 min (6×6×6 k-mesh) on 16 vCPUs (AMD EPYC)."]}}